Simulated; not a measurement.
{"formula": "Au3Sn4", "space_group": "C2/m", "property": "plasma frequency and Fermi velocity", "method": {"name": "r²SCAN", "program": "The DFT code and BoltzTraP2 26.3.1", "known_error": "In our tests on 28 metals, its plasma frequencies missed the measured ones by 13% in the median and were mostly too high, most of all in the magnets Fe and FeSn, at 1.7 and 2.6 times the measured."}, "notes": ["BoltzTraP2 interpolated the bands from 2482 irreducible k-points. The sums over the Fermi surface are at 300 K, without spin–orbit coupling. The plasma frequency is Drude's, unscreened. All electrons are taken to have one mean free path λ, which isn't calculated. Correlations that make electrons heavier are left out."], "structure": {"cell": {"a": 7.883, "b": 4.553, "c": 9.738, "beta": 106.13}, "sites": [["Au", "2a", 0, 0, 0], ["Au", "4i", 0.0986, 0, 0.301], ["Sn", "4i", 0.2031, 0, 0.6064], ["Sn", "4i", 0.3783, 0, 0.1345]], "relaxed_in": "r²SCAN", "starting_structure": "a calculated one from the Alexandria database"}, "values": {"plasma_frequency_eV": 6.26, "rms_fermi_velocity_1e5_m_per_s": 10.2, "resistivity_times_mean_free_path_1e-16_ohm_m2": 13.8, "lowest_plasma_frequency_eV": 5.41, "highest_plasma_frequency_eV": 6.66, "resistivity_times_mean_free_path_along_best_axis_1e-16_ohm_m2": 12.2, "resistivity_times_mean_free_path_along_worst_axis_1e-16_ohm_m2": 18.0}, "ground_state": {"method": "r²SCAN", "program": "dft", "energy_above_hull_meV_per_atom": 23, "magnetic_order": "none"}, "notes_on_the_results": {"notes": ["The plasma frequency is 6.66 eV along a, 6.62 along b and 5.41 normal to the ab plane, with a root mean square of 6.26.", "The resistivity times λ is 12.2 × 10⁻¹⁶ Ω m² along a, 12.4 along b and 18.0 normal to the ab plane, with a harmonic mean of 13.8.", "The remaining notes are on the crystal's structure and ground state.", "The crystal's structure is within 0.1 Å of space group R-3m."]}, "run_times": {"this_property": ["r²SCAN single point with band energies, 8 runs (7 atoms, 288 k-points): from 9 s (bands at 116 k-points) to 27 s (bands at 1,241 k-points) on 16 vCPUs, summing to 2.4 min.", "BoltzTraP2, band interpolation and Boltzmann transport, 4 runs (7 atoms, 6 bands): from 11 s (116 irreducible k-points) to 46 s (2,482 irreducible k-points) on 4 vCPUs (AMD EPYC), summing to 86 s.", "Together these used 44 vCPU-minutes."]}}